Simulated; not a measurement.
{"formula": "YRh2Sn4", "space_group": "Pnma", "property": "orbital make-up of the electronic states", "method": {"name": "r²SCAN, with Löwdin's projections of the states", "program": "our DFT code", "known_error": "In our tests on 61 crystals, our DFT code and VASP agreed within 0.05 eV on a centre and 1 point on a share nine times in ten, but another choice of orbitals often changes a share by 10 to 60% of itself, and typically moves a centre by 0.1 eV, or by 0.3 for an early metal's d and 0.7 for a metal's p."}, "notes": ["Our DFT code projects the states on free atoms' orbitals, made orthogonal by Löwdin's method, and our own script averages over energy, so counts and shares are approximate.", "A shell's centre is the mean energy of the middle 80% of its filled states, over all its element's atoms, and its marks are the means around their 10% and 90% points. Its count includes its share of the bonds, so a formally empty shell has one too.", "Energies are from the Fermi level, and states are counted down to −12 eV, or −17 for Y 4d, Sn 5s and Sn 5p. A shell may have gaps between its marks, so its centre is a mean and needn't be a level. Weight in a distant band can pull a mark far out, and the centre too.", "Densities of states are of both spins, and are converged to about 5%, except beside narrow peaks and in dips. Those at the Fermi level are averaged over about 0.1 eV, so beside a steep edge they take in its tail.", "The rest of the states lies in shells that aren't named, such as most elements' outer s, or in no orbital, as between the atoms. Most metals' empty p shells aren't projected on, so their neighbours' counts and shares take in part of that weight.", "The d shell of Y is wide enough to take in part of the neighbours' states, so its weight in the filled states and at the Fermi level can be too high.", "These states are calculated without spin–orbit coupling, which would split Sn 5p."], "structure": {"cell": {"a": 18.306, "b": 4.405, "c": 7.274}, "sites": [["Y", "4c", 0.143, 0.25, 0.009], ["Rh", "4c", 0.2139, 0.25, 0.5234], ["Rh", "4c", 0.4654, 0.25, 0.7506], ["Sn", "4c", 0.0664, 0.25, 0.4767], ["Sn", "4c", 0.305, 0.25, 0.2306], ["Sn", "4c", 0.3184, 0.25, 0.8076], ["Sn", "4c", 0.4668, 0.25, 0.3723]], "relaxed_in": "r²SCAN", "starting_structure": "a calculated one from the Alexandria database"}, "values": {"filled_shells": {"Y 4d": {"electrons_per_atom": 2.3, "centre_eV": -2.88, "lower_mark_eV": -7.8, "upper_mark_eV": -0.6}, "Rh 4d": {"electrons_per_atom": 8.5, "centre_eV": -2.85, "lower_mark_eV": -4.8, "upper_mark_eV": -1.4}, "Sn 5s": {"electrons_per_atom": 1.4, "centre_eV": -7.96, "lower_mark_eV": -10.3, "upper_mark_eV": -3.2}, "Sn 5p": {"electrons_per_atom": 2.6, "centre_eV": -3.63, "lower_mark_eV": -7.6, "upper_mark_eV": -1.0}}, "states_at_the_fermi_level_per_eV_per_atom": 0.28, "mean_states_per_eV_per_atom_in_ranges_from_the_fermi_level": {"−1.5 to 0 eV": 0.45, "−0.3 to 0 eV": 0.28, "0 to 0.3 eV": 0.26, "0 to 1.5 eV": 0.45}, "shares_at_the_fermi_level_percent": {"Sn 5p": 36, "Rh 4d": 28, "Y 4d": 19, "Sn 5s": 11, "the rest": 6}, "states_at_the_fermi_level_per_eV_per_atom_of_its_element": {"Y 4d": 0.37, "Rh 4d": 0.27, "Sn 5s": 0.052, "Sn 5p": 0.17}}, "ground_state": {"method": "r²SCAN", "program": "our DFT code", "energy_above_hull_meV_per_atom": 11, "magnetic_order": "none"}, "notes_on_the_results": {"notes": ["Within 1.5 eV of the Fermi level the density of states, per eV and atom and averaged over about 0.1 eV, is highest (0.76) at the lower end of that range. Within 1.5 eV of the Fermi level it is lowest (0.25) at +0.30 eV."]}, "run_times": {"this_property": ["Our DFT code, r²SCAN single point with density of states (28 atoms, 120 k-points, 540-point k-mesh for the density of states): 3.2 min on 16 vCPUs (Intel Xeon)."]}}